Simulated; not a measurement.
{"material": "Be on 3C-SiC(110)", "family": "contacts to silicon carbide", "design": {"semiconductor": "3C-SiC", "face": "(110)", "contact": "Be"}, "name": "Be on 3C-SiC(110)", "semiconductor": "3C-SiC", "semiconductor_face": "(110)", "contact": "Be", "contact_structure": "hcp", "contact_space_group": "P6_3/mmc", "spin": "none, so any magnetic order is left out", "terminating_element": null, "segregated_element": null, "method": "Periodic cells of alternating semiconductor and contact, each with two interfaces and its own orientation of the contact, which takes the strain. The learned potential PET-MAD chose each cell's endings and arrangement. Our DFT code then relaxed all but the semiconductor's middle in r²SCAN (PAW, 480 eV). A barrier joins r²SCAN's Fermi level to the bulk's HSE06 band edges through the electrostatic potential in that middle, with spin–orbit coupling in the valence edge. It and the interface energy are means of the cell's two interfaces. The interface energy is against the bulk semiconductor and the strained contact, whose strain energy is the learned potential's, at the chemical potentials given, which are in the middle of any range that is left free, and against the pure element for any added atoms. That with no reservoir has each cell at the potentials that favour it least, of those that the two crystals allow. A relaxation has settled once its forces are under 0.12 eV/Å and the next step promises under 0.03 eV, or once they are under 0.35 eV/Å and two steps have gained under 0.03 eV.", "check_against_measurements": {"summary": "This method failed its comparison with measurements on such contacts. Against 8 published barriers of cleanly laid or reacted contacts on bare 6H-SiC, it was 0.39 eV off (root mean square), and 0.18 eV too high on average. Seven more, on oxygen-covered 3C-SiC, were 0.71 eV too low. Over all 15, the difference between two contacts was 0.51 eV off, which is worse than the 0.41 eV of predicting none, and had the right sign in only 12 of 23 pairs that differ by 0.2 eV or more. Most compounds, and interface energies, are unchecked. The calculated gaps are 0.11 to 0.14 eV under the measured ones in Hara's thesis (Kyoto University). So these values are this method's, and aren't known to be a real contact's.", "properties": {}}, "notes": ["every interface is clean and at 0 K; the search lets the outer 3 to 4 Å of each crystal mix, which for a reactive metal can take up most or all of the contact, as that may be only 11 Å thick", "the search is short and can miss the lowest arrangement, and the barriers have no image lowering or band bending", "the k-mesh is shifted to leave out the zone's centre, so states at a band's very edge aren't sampled; a negative barrier means that the Fermi level lies in the band, and its size is rough", "VASP supplied the band edges' small steps from the k-mesh to the true extrema, and the spin–orbit shift"], "caution": "Some of these results are doubtful; see the notes after them.", "electron_barrier_eV": 0.19, "hole_barrier_eV": 2.03, "hse06_band_gap_eV": 2.22, "interface_energy_J_per_m2": 2.6, "interface_energy_with_no_reservoir_J_per_m2": 2.67, "values_are": "means over the cells", "cells_without_a_result": 0, "barrier_standard_error_eV": 0.19, "barrier_standard_error_is": "from the 0.27 eV by which such a contact's cells usually scatter", "chemical_potentials_against_the_elements_eV": {"Si": -0.36, "C": -0.36, "Be": 0.0}, "cells": [{"contact_face": "(10-11)", "contact_strains_percent": [0.7, -3.6], "area_angstrom2": 53.6, "formula": "C60Be95Si59", "electron_barrier_eV": 0.17, "hole_barrier_eV": 2.05, "interface_energy_J_per_m2": 2.45, "rough_electron_barriers_at_the_semiconductors_upper_and_lower_faces_from_the_field_in_its_middle_eV": [-0.09, 0.44], "k_mesh": [6, 4, 1], "largest_force_eV_per_angstrom": 0.055, "relaxation_settled": true, "thickest_mixed_layer_angstrom": 0.4, "contact_atoms": 95, "contact_atoms_over_3.6_angstrom_from_the_semiconductors": 60, "structure_from_the_learned_potential": {"lattice_angstrom": [[3.079, 4.354, 0.0], [-9.236, 4.354, 0.0], [-3.65, 2.553, 36.994]], "species": ["Be", "Be", "Be", "Be", "Be", "Be", "Be", "Be", "Be", "Be", "Be", "Be", "Be", "Be", "Be", "Be", "Be", "Be", "Be", "Be", "Be", "Be", "C", "C", "C", "Si", "Si", "C", "Si", "Si", "Si", "C", "Si", "Si", "Si", "C", "C", "C", "C", "Si", "C", "C", "Si", "C", "Si", "Si", "C", "Si", "C", "C", "Si", "Si", "Si", "C", "Si", "C", "Si", "C", "Si", "C", "Si", "C", "Si", "C", "Si", "C", "Si", "C", "Si", "C", "Si", "C", "Si", "C", "Si", "C", "Si", "C", "Si", "C", "Si", "C", "Si", "C", "Si", "C", "Si", "C", "Si", "C", "Si", "C", "Si", "C", "Si", "C", "Si", "C", "Si", "C", "Si", "C", "Si", "C", "Si", "C", "Si", "C", "Si", "C", "Si", "C", "Si", "C", "Si", "C", "Si", "C", "Si", "Si", "Si", "Si", "C", "C", "C", "C", "C", "Si", "C", "Si", "C", "Si", "Si", "C", "Be", "Si", "Si", "Si", "C", "C", "C", "C", "Be", "Be", "Be", "Be", "Be", "Be", "Be", "Be", "Be", "Be", "Be", "Be", "Be", "Be", "Be", "Be", "Be", "Be", "Be", "Be", "Be", "Be", "Be", "Be", "Be", "Be", "Be", "Be", "Be", "Be", "Be", "Be", "Be", "Be", "Be", "Be", "Be", "Be", "Be", "Be", "Be", "Be", "Be", "Be", "Be", "Be", "Be", "Be", "Be", "Be", "Be", "Be", "Be", "Be", "Be", "Be", "Be", "Be", "Be", "Be", "Be", "Be", "Be", "Be", "Be", "Be", "Be", "Be", "Be", "Be", "Be", "Be"], "cartesian_positions_angstrom": [[-0.449, 2.488, -15.139], [-0.88, 4.644, -15.137], [-5.52, 6.829, -15.068], [-4.476, 2.512, -15.087], [-5.0, 4.624, -15.044], [0.113, 0.322, -15.038], [-2.486, 1.844, -15.0], [-2.89, 4.015, -14.836], [-7.096, 4.054, -14.805], [1.112, 3.983, -14.813], [-7.542, 6.211, -14.783], [-3.468, 6.173, -14.77], [-1.196, 1.123, -13.522], [-1.922, 5.505, -13.505], [-6.684, 7.683, -13.38], [-5.989, 5.464, -13.342], [-5.85, 3.276, -13.266], [-3.259, 2.498, -13.186], [0.289, 2.514, -13.164], [-3.907, 4.664, -12.946], [-0.014, 4.604, -12.937], [-8.274, 4.723, -12.922], [-6.082, 7.672, -11.637], [-3.158, 3.317, -11.597], [0.016, 3.339, -11.589], [-1.547, 2.253, -11.559], [-4.618, 6.463, -11.544], [-6.178, 3.187, -11.514], [-7.629, 6.568, -11.463], [-1.58, 6.502, -11.445], [0.011, 0.029, -10.059], [-1.534, 1.119, -10.039], [-6.16, 4.318, -10.029], [-3.105, 4.345, -10.03], [0.02, 4.365, -10.026], [-7.677, 5.446, -9.982], [-4.641, 5.415, -9.976], [-1.54, 5.389, -9.965], [-6.154, 7.64, -8.501], [-1.534, 2.19, -8.475], [0.013, 3.272, -8.483], [-3.085, 3.254, -8.482], [-4.626, 6.525, -8.466], [-6.164, 3.252, -8.466], [1.552, 2.19, -8.452], [-4.625, 2.165, -8.448], [-1.536, 1.095, -6.939], [0.003, 0.008, -6.941], [-7.691, 5.445, -6.927], [-4.623, 5.44, -6.925], [-3.084, 4.35, -6.932], [0.004, 4.358, -6.931], [-6.157, 4.348, -6.928], [-1.541, 5.434, -6.919], [-4.619, 6.531, -5.387], [-6.158, 3.264, -5.388], [-1.541, 6.53, -5.384], [-3.08, 3.264, -5.391], [-7.693, 6.533, -5.386], [-6.156, 7.624, -5.397], [-1.538, 2.179, -5.39], [0.003, 3.267, -5.392], [-6.157, 4.354, -3.848], [-4.618, 5.442, -3.848], [-3.079, 4.354, -3.848], [-1.539, 5.442, -3.848], [-9.236, 4.354, -3.848], [-7.696, 5.442, -3.848], [0.0, 4.354, -3.848], [-1.539, 1.088, -3.848], [-4.618, 6.531, -2.309], [-6.157, 3.265, -2.309], [-4.618, 2.177, -2.309], [-3.079, 3.265, -2.309], [-7.696, 6.531, -2.309], [-6.157, 7.619, -2.309], [-1.539, 2.177, -2.309], [0.0, 3.265, -2.309], [-6.157, 4.354, -0.77], [-4.618, 5.442, -0.77], [-3.079, 4.354, -0.77], [-1.539, 5.442, -0.77], [-6.157, 8.708, -0.77], [-7.696, 5.442, -0.77], [0.0, 4.354, -0.77], [-1.539, 1.088, -0.77], [-4.618, 6.531, 0.77], [-6.157, 3.265, 0.77], [-4.618, 2.177, 0.77], [-3.079, 3.265, 0.77], [-7.696, 6.531, 0.77], [-6.157, 7.619, 0.77], [-1.539, 2.177, 0.77], [0.0, 3.265, 0.77], [-6.157, 4.354, 2.309], [-4.618, 5.442, 2.309], [-3.079, 4.354, 2.309], [-1.539, 5.442, 2.309], [-9.236, 4.354, 2.309], [-7.696, 5.442, 2.309], [0.0, 4.354, 2.309], [-1.539, 1.088, 2.309], [-4.618, 6.531, 3.848], [-6.157, 3.265, 3.848], [-4.618, 2.177, 3.848], [-3.079, 3.265, 3.848], [-7.696, 6.531, 3.848], [-6.157, 7.619, 3.848], [-1.539, 2.177, 3.848], [0.0, 3.265, 3.848], [-6.158, 4.353, 5.386], [-4.617, 5.44, 5.391], [-3.077, 4.354, 5.394], [-1.535, 5.44, 5.39], [-9.235, 4.353, 5.385], [-7.699, 5.44, 5.372], [-0.004, 4.348, 5.387], [-1.545, 1.087, 5.408], [-4.615, 2.187, 6.911], [-4.618, 6.537, 6.919], [-7.692, 6.508, 6.914], [-1.549, 2.171, 6.948], [-6.168, 7.612, 6.928], [-6.148, 3.259, 6.932], [-0.004, 3.247, 6.937], [-3.076, 3.275, 6.966], [-7.687, 5.402, 8.397], [-9.184, 4.363, 8.445], [-1.523, 5.443, 8.46], [-0.026, 4.329, 8.456], [-4.636, 5.458, 8.472], [-6.17, 4.369, 8.47], [-3.095, 4.397, 8.502], [-1.545, 1.072, 8.539], [1.542, 2.203, 9.648], [-4.586, 2.224, 9.93], [-4.683, 6.587, 9.964], [-1.521, 2.3, 10.025], [-6.167, 3.292, 10.015], [0.082, 3.255, 10.052], [-6.21, 7.679, 10.059], [-3.074, 3.387, 10.115], [1.546, 4.312, 10.208], [-6.359, 4.479, 11.397], [-2.348, 4.508, 11.464], [-6.651, 6.65, 11.494], [0.321, 2.044, 11.543], [-2.937, 6.699, 11.6], [-8.734, 4.126, 11.648], [-0.106, 4.074, 11.721], [-4.224, 3.755, 11.846], [-1.54, 1.182, 11.919], [-4.808, 5.853, 12.018], [-0.851, 5.957, 12.041], [-7.577, 5.36, 13.11], [1.216, 3.185, 13.209], [-4.032, 7.533, 13.24], [-3.397, 5.209, 13.298], [-2.904, 3.031, 13.338], [0.562, 5.258, 13.528], [-0.823, 2.485, 13.477], [-5.524, 4.615, 13.508], [-6.037, 6.893, 13.526], [-1.436, 4.579, 13.57], [-0.405, 0.365, 13.583], [-4.993, 2.476, 13.607], [0.545, 1.751, 14.992], [0.02, 3.9, 15.044], [-3.581, 1.72, 15.087], [-4.089, 3.912, 15.023], [-4.594, 6.116, 14.934], [-8.184, 3.939, 14.981], [-1.517, 1.138, 15.358], [-2.037, 3.275, 15.285], [-2.574, 5.452, 15.314], [-6.145, 3.302, 15.264], [-6.65, 5.493, 15.234], [2.068, 3.327, 15.254], [-0.613, 2.558, 16.754], [-1.13, 4.727, 16.761], [-4.724, 2.558, 16.733], [-5.226, 4.745, 16.7], [-5.737, 6.922, 16.709], [-0.091, 0.381, 16.729], [-2.675, 1.942, 17.048], [-3.192, 4.105, 17.019], [-3.703, 6.292, 16.992], [-7.286, 4.128, 16.977], [-7.796, 6.307, 16.976], [0.922, 4.118, 17.028], [-1.762, 3.376, 18.478], [-2.271, 5.557, 18.454], [-5.861, 3.376, 18.424], [-6.376, 5.56, 18.419], [2.346, 3.37, 18.453], [-1.246, 1.192, 18.471], [-3.823, 2.749, 18.74], [-4.334, 4.932, 18.714], [-4.844, 7.115, 18.711], [-8.441, 4.944, 18.713], [0.289, 2.762, 18.732], [-0.229, 4.931, 18.755], [-2.9, 4.19, 20.19], [-3.415, 6.374, 20.166], [-7.004, 4.197, 20.103], [-7.532, 6.367, 20.19], [1.211, 4.195, 20.208], [-2.397, 2.02, 20.197], [-4.96, 3.572, 20.437], [-5.481, 5.764, 20.403], [-5.99, 7.945, 20.443], [-0.355, 1.41, 20.474], [-0.856, 3.569, 20.472], [-1.371, 5.743, 20.461]]}, "structure_relaxed_in_r2scan": {"lattice_angstrom": [[3.079, 4.354, 0.0], [-9.236, 4.354, 0.0], [-3.635, 2.582, 36.974]], "species": ["Be", "Be", "Be", "Be", "Be", "Be", "Be", "Be", "Be", "Be", "Be", "Be", "Be", "Be", "Be", "Be", "Be", "Be", "Be", "Be", "Be", "Be", "C", "C", "C", "Si", "Si", "C", "Si", "Si", "Si", "C", "Si", "Si", "Si", "C", "C", "C", "C", "Si", "C", "C", "Si", "C", "Si", "Si", "C", "Si", "C", "C", "Si", "Si", "Si", "C", "Si", "C", "Si", "C", "Si", "C", "Si", "C", "Si", "C", "Si", "C", "Si", "C", "Si", "C", "Si", "C", "Si", "C", "Si", "C", "Si", "C", "Si", "C", "Si", "C", "Si", "C", "Si", "C", "Si", "C", "Si", "C", "Si", "C", "Si", "C", "Si", "C", "Si", "C", "Si", "C", "Si", "C", "Si", "C", "Si", "C", "Si", "C", "Si", "C", "Si", "C", "Si", "C", "Si", "C", "Si", "C", "Si", "Si", "Si", "Si", "C", "C", "C", "C", "C", "Si", "C", "Si", "C", "Si", "Si", "C", "Be", "Si", "Si", "Si", "C", "C", "C", "C", "Be", "Be", "Be", "Be", "Be", "Be", "Be", "Be", "Be", "Be", "Be", "Be", "Be", "Be", "Be", "Be", "Be", "Be", "Be", "Be", "Be", "Be", "Be", "Be", "Be", "Be", "Be", "Be", "Be", "Be", "Be", "Be", "Be", "Be", "Be", "Be", "Be", "Be", "Be", "Be", "Be", "Be", "Be", "Be", "Be", "Be", "Be", "Be", "Be", "Be", "Be", "Be", "Be", "Be", "Be", "Be", "Be", "Be", "Be", "Be", "Be", "Be", "Be", "Be", "Be", "Be", "Be", "Be", "Be", "Be", "Be", "Be"], "cartesian_positions_angstrom": [[-0.456, 2.484, -15.106], [-0.887, 4.647, -15.119], [-5.511, 6.83, -15.047], [-4.471, 2.509, -15.06], [-4.992, 4.617, -15.035], [0.114, 0.317, -15.018], [-2.491, 1.824, -14.958], [-2.878, 4.008, -14.803], [-7.098, 4.053, -14.772], [1.101, 3.977, -14.777], [-7.518, 6.214, -14.771], [-3.465, 6.191, -14.734], [-1.182, 1.115, -13.49], [-1.934, 5.528, -13.487], [-6.664, 7.672, -13.375], [-5.971, 5.466, -13.368], [-5.815, 3.312, -13.251], [-3.305, 2.508, -13.159], [0.297, 2.501, -13.144], [-3.884, 4.684, -12.948], [-0.012, 4.6, -12.942], [-8.263, 4.732, -12.929], [-6.079, 7.657, -11.632], [-3.165, 3.296, -11.577], [-0.001, 3.345, -11.587], [-1.549, 2.236, -11.559], [-4.59, 6.454, -11.554], [-6.178, 3.208, -11.495], [-7.642, 6.579, -11.452], [-1.606, 6.492, -11.448], [0.01, 0.025, -10.061], [-1.534, 1.114, -10.034], [-6.154, 4.329, -10.019], [-3.109, 4.341, -10.022], [0.012, 4.372, -10.026], [-7.681, 5.45, -9.976], [-4.635, 5.419, -9.969], [-1.547, 5.389, -9.963], [-6.154, 7.64, -8.497], [-1.534, 2.188, -8.478], [0.011, 3.273, -8.482], [-3.087, 3.249, -8.477], [-4.624, 6.527, -8.468], [-6.165, 3.256, -8.46], [1.549, 2.192, -8.452], [-4.629, 2.164, -8.453], [-1.537, 1.094, -6.937], [0.004, 0.009, -6.941], [-7.691, 5.447, -6.924], [-4.623, 5.441, -6.922], [-3.085, 4.348, -6.934], [0.002, 4.358, -6.934], [-6.158, 4.35, -6.928], [-1.544, 5.434, -6.918], [-4.619, 6.53, -5.389], [-6.158, 3.264, -5.384], [-1.542, 6.528, -5.386], [-3.081, 3.263, -5.389], [-7.694, 6.533, -5.388], [-6.156, 7.623, -5.394], [-1.539, 2.178, -5.393], [0.002, 3.267, -5.391], [-6.157, 4.354, -3.848], [-4.618, 5.442, -3.848], [-3.079, 4.354, -3.848], [-1.539, 5.442, -3.848], [-9.236, 4.354, -3.848], [-7.696, 5.442, -3.848], [0.0, 4.354, -3.848], [-1.539, 1.088, -3.848], [-4.618, 6.531, -2.309], [-6.157, 3.265, -2.309], [-4.618, 2.177, -2.309], [-3.079, 3.265, -2.309], [-7.696, 6.531, -2.309], [-6.157, 7.619, -2.309], [-1.539, 2.177, -2.309], [0.0, 3.265, -2.309], [-6.157, 4.354, -0.77], [-4.618, 5.442, -0.77], [-3.079, 4.354, -0.77], [-1.539, 5.442, -0.77], [-6.157, 8.708, -0.77], [-7.696, 5.442, -0.77], [0.0, 4.354, -0.77], [-1.539, 1.088, -0.77], [-4.618, 6.531, 0.77], [-6.157, 3.265, 0.77], [-4.618, 2.177, 0.77], [-3.079, 3.265, 0.77], [-7.696, 6.531, 0.77], [-6.157, 7.619, 0.77], [-1.539, 2.177, 0.77], [0.0, 3.265, 0.77], [-6.157, 4.354, 2.309], [-4.618, 5.442, 2.309], [-3.079, 4.354, 2.309], [-1.539, 5.442, 2.309], [-9.236, 4.354, 2.309], [-7.696, 5.442, 2.309], [0.0, 4.354, 2.309], [-1.539, 1.088, 2.309], [-4.618, 6.531, 3.848], [-6.157, 3.265, 3.848], [-4.618, 2.177, 3.848], [-3.079, 3.265, 3.848], [-7.696, 6.531, 3.848], [-6.157, 7.619, 3.848], [-1.539, 2.177, 3.848], [0.0, 3.265, 3.848], [-6.158, 4.352, 5.386], [-4.617, 5.441, 5.391], [-3.075, 4.358, 5.392], [-1.533, 5.444, 5.39], [-9.234, 4.351, 5.388], [-7.698, 5.44, 5.372], [-0.003, 4.349, 5.385], [-1.543, 1.086, 5.406], [-4.611, 2.196, 6.912], [-4.617, 6.534, 6.923], [-7.694, 6.504, 6.92], [-1.548, 2.173, 6.943], [-6.167, 7.609, 6.931], [-6.15, 3.26, 6.93], [-0.004, 3.249, 6.93], [-3.071, 3.284, 6.959], [-7.688, 5.403, 8.403], [-9.185, 4.361, 8.448], [-1.519, 5.465, 8.456], [-0.034, 4.336, 8.444], [-4.637, 5.454, 8.468], [-6.171, 4.364, 8.472], [-3.082, 4.408, 8.5], [-1.543, 1.068, 8.523], [1.541, 2.182, 9.684], [-4.559, 2.248, 9.939], [-4.689, 6.57, 9.973], [-1.512, 2.28, 10.029], [-6.18, 3.271, 9.996], [0.068, 3.266, 10.018], [-6.212, 7.679, 10.065], [-3.042, 3.388, 10.086], [1.526, 4.269, 10.218], [-6.355, 4.431, 11.428], [-2.376, 4.408, 11.508], [-6.666, 6.618, 11.51], [0.327, 2.033, 11.567], [-2.945, 6.667, 11.59], [-8.706, 4.111, 11.65], [-0.116, 4.073, 11.696], [-4.277, 3.737, 11.922], [-1.534, 1.15, 11.903], [-4.821, 5.816, 11.998], [-0.916, 5.932, 12.03], [-7.586, 5.358, 13.105], [1.22, 3.203, 13.178], [-4.054, 7.529, 13.22], [-3.394, 5.184, 13.285], [-2.93, 3.014, 13.335], [0.564, 5.258, 13.515], [-0.84, 2.491, 13.452], [-5.554, 4.626, 13.535], [-6.048, 6.888, 13.542], [-1.429, 4.57, 13.561], [-0.387, 0.373, 13.552], [-5.026, 2.458, 13.618], [0.531, 1.765, 14.984], [0.015, 3.906, 15.037], [-3.578, 1.717, 15.072], [-4.094, 3.897, 15.009], [-4.595, 6.111, 14.931], [-8.194, 3.942, 14.974], [-1.518, 1.124, 15.359], [-2.033, 3.265, 15.275], [-2.578, 5.455, 15.307], [-6.162, 3.308, 15.27], [-6.656, 5.506, 15.236], [2.052, 3.335, 15.26], [-0.614, 2.561, 16.747], [-1.126, 4.729, 16.754], [-4.721, 2.561, 16.73], [-5.228, 4.75, 16.692], [-5.738, 6.927, 16.706], [-0.089, 0.387, 16.734], [-2.678, 1.951, 17.047], [-3.19, 4.122, 17.014], [-3.702, 6.31, 16.993], [-7.291, 4.135, 16.995], [-7.793, 6.306, 16.985], [0.925, 4.124, 17.013], [-1.754, 3.391, 18.471], [-2.261, 5.567, 18.454], [-5.854, 3.39, 18.429], [-6.37, 5.569, 18.434], [2.351, 3.385, 18.449], [-1.24, 1.209, 18.476], [-3.815, 2.774, 18.749], [-4.327, 4.955, 18.722], [-4.841, 7.128, 18.722], [-8.437, 4.962, 18.716], [0.29, 2.78, 18.74], [-0.217, 4.949, 18.752], [-2.887, 4.22, 20.193], [-3.401, 6.393, 20.168], [-6.996, 4.218, 20.116], [-7.519, 6.393, 20.185], [1.232, 4.219, 20.204], [-2.382, 2.04, 20.198], [-4.945, 3.605, 20.443], [-5.47, 5.789, 20.418], [-5.993, 7.964, 20.457], [-0.333, 1.427, 20.478], [-0.839, 3.606, 20.464], [-1.362, 5.776, 20.472]]}}, {"contact_face": "(10-10)", "contact_strains_percent": [3.7, 0.1], "area_angstrom2": 67.0, "formula": "C67Be99Si65", "electron_barrier_eV": 0.21, "hole_barrier_eV": 2.01, "interface_energy_J_per_m2": 2.75, "rough_electron_barriers_at_the_semiconductors_upper_and_lower_faces_from_the_field_in_its_middle_eV": [0.32, 0.11], "k_mesh": [4, 4, 1], "largest_force_eV_per_angstrom": 0.041, "relaxation_settled": true, "thickest_mixed_layer_angstrom": 0.5, "contact_atoms": 99, "contact_atoms_over_3.6_angstrom_from_the_semiconductors": 56, "structure_from_the_learned_potential": {"lattice_angstrom": [[-6.157, 4.354, 0.0], [-3.079, -8.707, 0.0], [0.41, -4.248, 32.753]], "species": ["Be", "Be", "Be", "Be", "Be", "Be", "Be", "Be", "Be", "Be", "Be", "Be", "Be", "Be", "Be", "Be", "Be", "Be", "Be", "Be", "Be", "Be", "Be", "Be", "Be", "Be", "Be", "Be", "Be", "C", "C", "Si", "C", "C", "Si", "Si", "Si", "Si", "C", "Si", "Si", "Si", "C", "C", "C", "Si", "C", "Si", "C", "C", "C", "C", "C", "Si", "Si", "Si", "Si", "C", "Si", "Si", "C", "Si", "C", "Si", "C", "Si", "C", "Si", "C", "Si", "C", "Si", "C", "Si", "C", "Si", "C", "Si", "C", "Si", "C", "Si", "C", "Si", "C", "Si", "C", "Si", "C", "Si", "C", "Si", "C", "Si", "C", "Si", "C", "Si", "C", "Si", "C", "Si", "C", "Si", "C", "Si", "C", "Si", "C", "Si", "C", "Si", "C", "Si", "C", "Si", "C", "Si", "C", "Si", "C", "Si", "C", "Si", "C", "Si", "C", "Si", "C", "Si", "C", "Si", "C", "Si", "C", "Si", "C", "Si", "C", "C", "Si", "Si", "C", "C", "Si", "Si", "Si", "C", "C", "Si", "Si", "Si", "C", "C", "C", "C", "Si", "Si", "C", "Be", "Be", "Be", "Be", "C", "Be", "Be", "C", "Be", "Be", "Be", "Be", "Be", "Be", "Be", "Be", "Be", "Be", "Be", "Be", "Be", "Be", "Be", "Be", "Be", "Be", "Be", "Be", "Be", "Be", "Be", "Be", "Be", "Be", "Be", "Be", "Be", "Be", "Be", "Be", "Be", "Be", "Be", "Be", "Be", "Be", "Be", "Be", "Be", "Be", "Be", "Be", "Be", "Be", "Be", "Be", "Be", "Be", "Be", "Be", "Be", "Be", "Be", "Be", "Be", "Be", "Be", "Be", "Be", "Be", "Be", "Be"], "cartesian_positions_angstrom": [[-6.867, -1.404, -13.946], [-2.615, -0.206, -13.962], [-4.909, -6.778, -13.934], [-3.404, -2.381, -13.868], [-7.592, -3.571, -13.85], [-4.126, -4.621, -13.779], [-6.042, 0.878, -13.787], [-5.287, 3.047, -13.718], [-1.986, -4.012, -13.438], [-1.336, -1.856, -13.431], [-4.743, -0.803, -13.378], [-2.853, -6.364, -13.319], [-0.51, 0.302, -13.309], [-3.873, 1.403, -13.283], [-5.529, -2.95, -13.259], [-6.186, -5.184, -12.94], [-6.499, -0.469, -12.121], [-2.916, -1.189, -12.035], [-2.134, 1.069, -11.925], [-3.888, -3.455, -11.91], [-2.528, -5.042, -11.858], [-7.364, -2.372, -11.842], [-6.529, 3.084, -11.799], [-7.947, -4.395, -11.796], [-4.539, 0.298, -11.581], [-1.656, -3.012, -11.57], [-4.173, 2.342, -11.301], [-5.089, -1.879, -11.31], [-3.222, -6.799, -11.079], [-7.783, -3.268, -10.166], [-4.681, -3.252, -10.126], [-6.217, -4.384, -10.105], [-4.569, -7.582, -10.089], [-4.559, 1.133, -9.974], [-3.018, 0.01, -9.964], [-0.042, -0.122, -9.944], [-6.153, 0.078, -9.929], [-3.071, -4.3, -9.916], [-1.526, -3.277, -9.849], [-7.707, -2.18, -8.541], [-4.619, -2.192, -8.521], [-4.634, -6.518, -8.504], [-6.166, -5.422, -8.504], [-6.15, -1.118, -8.481], [-3.065, -1.106, -8.47], [-4.598, 2.18, -8.448], [-3.1, -5.461, -8.449], [-1.529, -2.182, -8.408], [-6.143, 3.24, -8.396], [-7.696, -3.254, -6.971], [-4.61, -3.266, -6.958], [-4.629, -7.615, -6.954], [-4.616, 1.079, -6.925], [-6.155, -4.339, -6.947], [-3.082, -0.004, -6.922], [-6.158, -0.013, -6.918], [-3.077, -4.361, -6.909], [-1.537, -3.279, -6.892], [-3.076, -8.691, -6.908], [-4.614, -2.181, -5.395], [-6.16, -5.434, -5.405], [-4.619, 2.179, -5.385], [-6.153, -1.097, -5.389], [-1.536, -2.178, -5.372], [-3.083, -5.45, -5.384], [-4.625, -6.53, -5.394], [-3.076, -1.092, -5.39], [-7.695, -2.178, -5.397], [-6.157, 3.271, -5.383], [-3.079, 0.0, -3.848], [-4.618, -3.265, -3.848], [-6.157, -4.354, -3.848], [-4.618, 1.088, -3.848], [0.0, 0.0, -3.848], [-1.539, -3.265, -3.848], [-3.079, -4.354, -3.848], [-1.539, 1.088, -3.848], [-6.157, 0.0, -3.848], [-7.696, -3.265, -3.848], [-4.618, -6.531, -2.309], [-3.079, -1.088, -2.309], [-4.618, -2.177, -2.309], [-6.157, -5.442, -2.309], [-7.696, -2.177, -2.309], [-6.157, 3.265, -2.309], [-1.539, -2.177, -2.309], [-3.079, -5.442, -2.309], [-4.618, 2.177, -2.309], [-6.157, -1.088, -2.309], [-3.079, -4.354, -0.77], [-1.539, 1.088, -0.77], [-3.079, 0.0, -0.77], [-4.618, -3.265, -0.77], [-6.157, 0.0, -0.77], [-7.696, -3.265, -0.77], [0.0, 0.0, -0.77], [-1.539, -3.265, -0.77], [-6.157, -4.354, -0.77], [-4.618, 1.088, -0.77], [-1.539, -2.177, 0.77], [-3.079, -5.442, 0.77], [-4.618, -6.531, 0.77], [-3.079, -1.088, 0.77], [-4.618, 2.177, 0.77], [-6.157, -1.088, 0.77], [-7.696, -2.177, 0.77], [-6.157, 3.265, 0.77], [-4.618, -2.177, 0.77], [-6.157, -5.442, 0.77], [0.0, 0.0, 2.309], [-1.539, -3.265, 2.309], [-3.079, -4.354, 2.309], [-1.539, 1.088, 2.309], [-6.157, -4.354, 2.309], [-4.618, 1.088, 2.309], [-6.157, 0.0, 2.309], [-7.696, -3.265, 2.309], [-3.079, 0.0, 2.309], [-4.618, -3.265, 2.309], [-7.696, -2.177, 3.848], [-6.157, 3.265, 3.848], [-1.539, -2.177, 3.848], [-3.079, -5.442, 3.848], [-4.618, -2.177, 3.848], [-6.157, -5.442, 3.848], [-4.618, 2.177, 3.848], [-6.157, -1.088, 3.848], [-4.618, -6.531, 3.848], [-3.079, -1.088, 3.848], [-6.158, 0.004, 5.408], [-7.689, -3.271, 5.378], [0.002, -0.004, 5.377], [-1.543, -3.253, 5.407], [-3.081, -0.006, 5.406], [-4.621, -3.261, 5.396], [-6.157, -4.354, 5.377], [-4.616, 1.087, 5.415], [-3.075, -4.344, 5.365], [-1.539, 1.077, 5.37], [-3.066, -5.46, 6.867], [-7.677, -2.164, 6.896], [-4.618, -6.546, 6.901], [-6.156, 3.244, 6.916], [-6.162, -5.471, 6.912], [-4.619, -2.174, 6.946], [-4.619, 2.159, 6.976], [-1.547, -2.175, 6.982], [-3.098, -1.086, 6.982], [-6.148, -1.075, 6.975], [-2.976, -4.362, 8.358], [-3.133, -8.648, 8.369], [-6.162, -4.351, 8.386], [-1.581, 1.08, 8.402], [-7.685, -3.238, 8.414], [-4.574, -3.313, 8.454], [-1.522, -3.228, 8.531], [-3.091, 0.042, 8.546], [-6.176, 0.023, 8.565], [-4.655, 1.137, 8.606], [-7.69, -1.898, 9.623], [-5.356, 2.458, 9.681], [-4.56, -2.072, 9.713], [-4.568, -6.552, 9.761], [-3.152, -5.46, 9.888], [-7.783, -4.064, 9.955], [-4.454, -4.257, 9.986], [-6.195, -1.014, 10.158], [-1.639, -2.439, 10.209], [-4.101, 1.067, 10.628], [-0.535, -0.255, 10.827], [-6.375, -5.442, 10.861], [-2.893, -0.736, 11.019], [-2.358, -4.569, 11.169], [-2.972, -6.733, 11.182], [-5.015, -1.231, 11.407], [-5.658, -3.464, 11.454], [-6.245, 0.436, 11.42], [-3.612, -2.789, 11.682], [-6.992, -1.771, 11.721], [-2.087, 1.314, 11.746], [-5.381, 2.524, 11.771], [-4.404, -5.199, 11.82], [-7.775, -3.966, 11.926], [-1.786, -3.35, 12.838], [-1.084, -1.17, 12.885], [-4.358, 0.067, 12.843], [-2.578, -5.638, 13.078], [-3.371, -7.785, 13.111], [-3.696, 2.101, 13.12], [-5.312, -2.335, 13.171], [-6.073, -4.56, 13.198], [-5.86, 1.522, 13.621], [-2.378, 0.424, 13.719], [-6.58, -0.62, 13.578], [-3.176, -1.736, 13.606], [-7.415, -2.895, 13.722], [-3.919, -3.945, 13.59], [-8.194, -5.077, 13.708], [-4.709, -6.177, 13.714], [-4.127, 0.925, 14.958], [-0.672, -0.16, 15.001], [-4.881, -1.206, 14.993], [-1.451, -2.311, 14.89], [-5.675, -3.398, 15.064], [-2.201, -4.473, 14.941], [-6.435, -5.591, 15.052], [-2.977, -6.669, 15.019], [-6.243, 0.413, 15.548], [-2.779, -0.697, 15.611], [-7.004, -1.749, 15.559], [-3.554, -2.837, 15.583], [-7.791, -3.943, 15.633], [-4.311, -5.021, 15.577], [-5.496, 2.553, 15.609], [-5.088, -7.237, 15.632], [-4.505, -0.144, 16.928], [-1.052, -1.236, 16.944], [-5.277, -2.297, 16.973], [-1.826, -3.386, 16.881], [-6.047, -4.5, 16.963], [-2.599, -5.565, 16.892], [-3.739, 2.003, 16.954], [-3.362, -7.778, 16.983], [-6.642, -0.661, 17.481], [-3.168, -1.754, 17.592], [-7.4, -2.844, 17.51], [-3.927, -3.92, 17.512], [-8.169, -5.07, 17.501], [-4.704, -6.142, 17.516], [-5.861, 1.469, 17.538], [-2.388, 0.379, 17.598]]}, "structure_relaxed_in_r2scan": {"lattice_angstrom": [[-6.157, 4.354, 0.0], [-3.079, -8.707, 0.0], [0.422, -4.254, 32.707]], "species": ["Be", "Be", "Be", "Be", "Be", "Be", "Be", "Be", "Be", "Be", "Be", "Be", "Be", "Be", "Be", "Be", "Be", "Be", "Be", "Be", "Be", "Be", "Be", "Be", "Be", "Be", "Be", "Be", "Be", "C", "C", "Si", "C", "C", "Si", "Si", "Si", "Si", "C", "Si", "Si", "Si", "C", "C", "C", "Si", "C", "Si", "C", "C", "C", "C", "C", "Si", "Si", "Si", "Si", "C", "Si", "Si", "C", "Si", "C", "Si", "C", "Si", "C", "Si", "C", "Si", "C", "Si", "C", "Si", "C", "Si", "C", "Si", "C", "Si", "C", "Si", "C", "Si", "C", "Si", "C", "Si", "C", "Si", "C", "Si", "C", "Si", "C", "Si", "C", "Si", "C", "Si", "C", "Si", "C", "Si", "C", "Si", "C", "Si", "C", "Si", "C", "Si", "C", "Si", "C", "Si", "C", "Si", "C", "Si", "C", "Si", "C", "Si", "C", "Si", "C", "Si", "C", "Si", "C", "Si", "C", "Si", "C", "Si", "C", "Si", "C", "C", "Si", "Si", "C", "C", "Si", "Si", "Si", "C", "C", "Si", "Si", "Si", "C", "C", "C", "C", "Si", "Si", "C", "Be", "Be", "Be", "Be", "C", "Be", "Be", "C", "Be", "Be", "Be", "Be", "Be", "Be", "Be", "Be", "Be", "Be", "Be", "Be", "Be", "Be", "Be", "Be", "Be", "Be", "Be", "Be", "Be", "Be", "Be", "Be", "Be", "Be", "Be", "Be", "Be", "Be", "Be", "Be", "Be", "Be", "Be", "Be", "Be", "Be", "Be", "Be", "Be", "Be", "Be", "Be", "Be", "Be", "Be", "Be", "Be", "Be", "Be", "Be", "Be", "Be", "Be", "Be", "Be", "Be", "Be", "Be", "Be", "Be", "Be", "Be"], "cartesian_positions_angstrom": [[-6.882, -1.398, -13.885], [-2.632, -0.192, -13.943], [-4.924, -6.794, -13.94], [-3.423, -2.354, -13.823], [-7.586, -3.556, -13.858], [-4.122, -4.626, -13.743], [-6.056, 0.918, -13.714], [-5.291, 3.074, -13.723], [-2.001, -3.979, -13.42], [-1.353, -1.826, -13.406], [-4.757, -0.792, -13.334], [-2.879, -6.407, -13.297], [-0.527, 0.292, -13.294], [-3.874, 1.45, -13.257], [-5.534, -2.978, -13.247], [-6.225, -5.185, -13.048], [-6.487, -0.441, -12.076], [-2.908, -1.18, -12.0], [-2.152, 1.097, -11.922], [-3.827, -3.414, -11.9], [-2.521, -5.06, -11.87], [-7.358, -2.333, -11.797], [-6.434, 3.047, -11.833], [-7.959, -4.36, -11.864], [-4.507, 0.323, -11.563], [-1.639, -2.966, -11.55], [-4.1, 2.38, -11.283], [-5.063, -1.881, -11.324], [-3.219, -6.842, -11.103], [-7.78, -3.276, -10.144], [-4.678, -3.266, -10.125], [-6.223, -4.407, -10.084], [-4.561, -7.583, -10.08], [-4.558, 1.145, -9.977], [-3.004, 0.013, -9.964], [-0.042, -0.145, -9.98], [-6.176, 0.091, -9.933], [-3.066, -4.326, -9.925], [-1.549, -3.286, -9.829], [-7.708, -2.182, -8.536], [-4.617, -2.198, -8.527], [-4.633, -6.52, -8.495], [-6.164, -5.427, -8.473], [-6.145, -1.114, -8.488], [-3.07, -1.099, -8.466], [-4.6, 2.179, -8.448], [-3.101, -5.465, -8.441], [-1.536, -2.181, -8.411], [-6.147, 3.242, -8.41], [-7.694, -3.256, -6.965], [-4.609, -3.264, -6.955], [-4.629, -7.621, -6.949], [-4.621, 1.079, -6.923], [-6.152, -4.343, -6.941], [-3.086, -0.003, -6.922], [-6.16, -0.013, -6.925], [-3.077, -4.361, -6.914], [-1.539, -3.277, -6.891], [-3.076, -8.694, -6.918], [-4.615, -2.18, -5.397], [-6.16, -5.436, -5.396], [-4.62, 2.178, -5.387], [-6.155, -1.096, -5.39], [-1.536, -2.178, -5.374], [-3.083, -5.448, -5.384], [-4.624, -6.531, -5.395], [-3.077, -1.092, -5.388], [-7.697, -2.178, -5.399], [-6.157, 3.272, -5.384], [-3.079, 0.0, -3.848], [-4.618, -3.265, -3.848], [-6.157, -4.354, -3.848], [-4.618, 1.088, -3.848], [0.0, 0.0, -3.848], [-1.539, -3.265, -3.848], [-3.079, -4.354, -3.848], [-1.539, 1.088, -3.848], [-6.157, 0.0, -3.848], [-7.696, -3.265, -3.848], [-4.618, -6.531, -2.309], [-3.079, -1.088, -2.309], [-4.618, -2.177, -2.309], [-6.157, -5.442, -2.309], [-7.696, -2.177, -2.309], [-6.157, 3.265, -2.309], [-1.539, -2.177, -2.309], [-3.079, -5.442, -2.309], [-4.618, 2.177, -2.309], [-6.157, -1.088, -2.309], [-3.079, -4.354, -0.77], [-1.539, 1.088, -0.77], [-3.079, 0.0, -0.77], [-4.618, -3.265, -0.77], [-6.157, 0.0, -0.77], [-7.696, -3.265, -0.77], [0.0, 0.0, -0.77], [-1.539, -3.265, -0.77], [-6.157, -4.354, -0.77], [-4.618, 1.088, -0.77], [-1.539, -2.177, 0.77], [-3.079, -5.442, 0.77], [-4.618, -6.531, 0.77], [-3.079, -1.088, 0.77], [-4.618, 2.177, 0.77], [-6.157, -1.088, 0.77], [-7.696, -2.177, 0.77], [-6.157, 3.265, 0.77], [-4.618, -2.177, 0.77], [-6.157, -5.442, 0.77], [0.0, 0.0, 2.309], [-1.539, -3.265, 2.309], [-3.079, -4.354, 2.309], [-1.539, 1.088, 2.309], [-6.157, -4.354, 2.309], [-4.618, 1.088, 2.309], [-6.157, 0.0, 2.309], [-7.696, -3.265, 2.309], [-3.079, 0.0, 2.309], [-4.618, -3.265, 2.309], [-7.696, -2.177, 3.848], [-6.157, 3.265, 3.848], [-1.539, -2.177, 3.848], [-3.079, -5.442, 3.848], [-4.618, -2.177, 3.848], [-6.157, -5.442, 3.848], [-4.618, 2.177, 3.848], [-6.157, -1.088, 3.848], [-4.618, -6.531, 3.848], [-3.079, -1.088, 3.848], [-6.154, 0.003, 5.413], [-7.692, -3.268, 5.379], [-0.003, 0.001, 5.375], [-1.54, -3.255, 5.408], [-3.081, -0.007, 5.404], [-4.622, -3.262, 5.397], [-6.158, -4.351, 5.379], [-4.615, 1.09, 5.41], [-3.075, -4.344, 5.365], [-1.543, 1.083, 5.367], [-3.071, -5.457, 6.862], [-7.678, -2.158, 6.896], [-4.624, -6.546, 6.902], [-6.159, 3.255, 6.911], [-6.16, -5.459, 6.918], [-4.611, -2.177, 6.951], [-4.622, 2.166, 6.971], [-1.55, -2.173, 6.983], [-3.096, -1.086, 6.963], [-6.144, -1.079, 6.98], [-2.963, -4.373, 8.357], [-3.144, -8.64, 8.365], [-6.162, -4.343, 8.397], [-1.594, 1.083, 8.394], [-7.683, -3.232, 8.414], [-4.566, -3.317, 8.48], [-1.524, -3.225, 8.538], [-3.116, 0.017, 8.549], [-6.172, 0.033, 8.577], [-4.657, 1.154, 8.588], [-7.669, -1.904, 9.613], [-5.311, 2.461, 9.66], [-4.512, -2.023, 9.695], [-4.519, -6.592, 9.771], [-3.12, -5.476, 9.867], [-7.81, -4.074, 9.939], [-4.391, -4.249, 10.026], [-6.176, -1.026, 10.148], [-1.585, -2.489, 10.267], [-4.094, 1.088, 10.651], [-0.534, -0.252, 10.839], [-6.376, -5.441, 10.828], [-2.898, -0.736, 10.93], [-2.422, -4.57, 11.2], [-2.944, -6.723, 11.175], [-5.01, -1.255, 11.435], [-5.623, -3.496, 11.51], [-6.245, 0.402, 11.431], [-3.604, -2.772, 11.683], [-6.985, -1.781, 11.698], [-2.087, 1.26, 11.728], [-5.392, 2.527, 11.734], [-4.464, -5.267, 11.852], [-7.748, -3.958, 11.914], [-1.81, -3.375, 12.864], [-1.092, -1.165, 12.85], [-4.317, 0.108, 12.79], [-2.594, -5.638, 13.077], [-3.371, -7.776, 13.117], [-3.673, 2.114, 13.077], [-5.336, -2.353, 13.197], [-6.08, -4.565, 13.232], [-5.838, 1.514, 13.598], [-2.364, 0.42, 13.722], [-6.58, -0.636, 13.567], [-3.197, -1.727, 13.599], [-7.419, -2.901, 13.736], [-3.951, -3.966, 13.546], [-8.196, -5.074, 13.694], [-4.712, -6.17, 13.744], [-4.121, 0.924, 14.937], [-0.663, -0.156, 15.001], [-4.896, -1.21, 15.01], [-1.451, -2.302, 14.871], [-5.689, -3.407, 15.086], [-2.215, -4.474, 14.928], [-6.447, -5.599, 15.053], [-2.976, -6.654, 15.005], [-6.256, 0.417, 15.521], [-2.782, -0.695, 15.59], [-7.01, -1.745, 15.563], [-3.565, -2.842, 15.56], [-7.796, -3.944, 15.626], [-4.324, -5.026, 15.579], [-5.488, 2.548, 15.591], [-5.08, -7.227, 15.621], [-4.501, -0.138, 16.917], [-1.04, -1.24, 16.921], [-5.301, -2.298, 16.987], [-1.836, -3.389, 16.841], [-6.055, -4.491, 16.994], [-2.612, -5.567, 16.876], [-3.732, 2.003, 16.95], [-3.351, -7.759, 16.995], [-6.662, -0.656, 17.446], [-3.154, -1.766, 17.55], [-7.406, -2.83, 17.495], [-3.944, -3.921, 17.48], [-8.17, -5.068, 17.492], [-4.702, -6.123, 17.522], [-5.864, 1.458, 17.509], [-2.375, 0.376, 17.571]]}}], "notes_on_the_results": {"notes": ["at electron barriers under 0.02 eV the Fermi level is inside r²SCAN's own conduction band, whose electrons may hold the barrier up", "the search could add or remove atoms at the chemical potentials given, as if from a reservoir, and the interface energy includes what that gained; had the two crystals been their only source, with pure elements left over, the same cells would give 2.67 J/m², or less if those elements reacted in turn"]}, "run_times": ["structure search with the learned potential PET-MAD, 3 runs (214 to 231 atoms): 2,141 to 2,432 s each on 16 vCPUs (AMD EPYC).", "r²SCAN relaxation in our DFT code, 2 runs (214 to 231 atoms): 177 to 249 s each on 16 vCPUs (AMD EPYC, Intel Xeon).", "r²SCAN single point in our DFT code (214 atoms): 957 s on 16 vCPUs (AMD EPYC).", "r²SCAN single point in our DFT code (231 atoms): 319 s on 16 vCPUs (Intel Xeon)."]}